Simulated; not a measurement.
{"formula": "TlPb2PuCl8", "space_group": "Pmmm", "property": "magnetic ground state among collinear orders", "method": {"name": "r²SCAN+rVV10", "program": "dft", "known_error": "On compounds of Ce, Yb and the actinides in our tests, it told rightly whether a magnet has a net moment or is an antiferromagnet in 29 of 41, and gave moments to 30 of 43 that have no magnetic order."}, "notes": ["The moments are spins alone, and a site's is that within a sphere whose radius is about 0.4 of its atom's shortest bond.", "The values with spin–orbit coupling rest on a further run, with no atom moved and the spins started along c. All the others leave it out. A small change in an actinide's spin doesn't show that the coupling matters little.", "A partly filled 5f shell has several states in r²SCAN, and a calculation can end in one that is up to 0.1 eV per atom above the lowest, with another gap and another ranking of the magnetic orders.", "The moments on plutonium are the spins alone, without the orbital moment, which opposes the spin and is usually as large or larger. The real moments on plutonium, and their order, may be quite different, or they may vanish. With five 5f electrons plutonium's real moment is about 1 μB at most, and with six it is zero, so a larger spin here doesn't mean a larger real moment.", "r²SCAN puts the filled 5f levels of plutonium too high and the empty ones too low, so the real gap may be much wider than r²SCAN's, as it was by 1.5 to 2 eV in our tests of three dioxides."], "caution": "Some of these results are doubtful; see the notes after them.", "structure": {"cell": {"a": 4.977, "b": 7.041, "c": 9.696}, "sites": [["Tl", "1a", 0, 0, 0], ["Pb", "2t", 0.5, 0.5, 0.2404], ["Pu", "1c", 0, 0, 0.5], ["Cl", "2o", 0.5, 0.2668, 0], ["Cl", "2p", 0.5, 0.2248, 0.5], ["Cl", "4u", 0, 0.2532, 0.2759]], "relaxed_in": "r²SCAN+rVV10", "starting_structure": "a calculated one from the Alexandria database"}, "values": {"magnetic_order": "ferromagnetic", "kind_of_order_is_decided_in_this_method": false, "net_moment_μB_per_formula_unit": 5.0, "magnetisation_T": 0.17, "site_moments_μB": {"Pu": 4.78}, "with_spin_orbit": {"sizes_of_spin_moments_μB": {"Pu": 4.61}, "net_spin_moment_μB_per_formula_unit": 4.85}, "without_it_on_the_same_k_points": {"sizes_of_spin_moments_μB": {"Pu": 4.78}, "net_spin_moment_μB_per_formula_unit": 5.0}, "list_of_orders": [{"order": "parallel spins", "energy_meV_per_magnetic_atom": 0}, {"order": "spins opposed in none of the Pu–Pu pairs at 4.98 Å, none at 7.04 Å and all at 9.70 Å", "energy_meV_per_magnetic_atom": 0.0}, {"order": "spins opposed in none of the Pu–Pu pairs at 4.98 Å, all at 7.04 Å and none at 9.70 Å", "energy_meV_per_magnetic_atom": 0.0}, {"order": "spins opposed in none of the Pu–Pu pairs at 4.98 Å, all at 7.04 Å and all at 9.70 Å", "energy_meV_per_magnetic_atom": 0.1}, {"order": "spins opposed in all of the Pu–Pu pairs at 4.98 Å, all at 7.04 Å and none at 9.70 Å", "energy_meV_per_magnetic_atom": 0.3}]}, "ground_state": {"method": "r²SCAN+rVV10", "program": "dft", "energy_above_hull_meV_per_atom": 53}, "notes_on_the_results": {"notes": ["By their coarse meshes of k-points, the list's energies can be several meV off.", "The lowest orders that were compared lie within 1 meV per magnetic atom of each other, so in this method the crystal would order only below about 10 K, if at all, unless other pairs of spins couple more strongly.", "The crystal's relaxation moved far from the starting structure.", "The crystal's relaxation began in space group P2/m with 12 atoms in the primitive cell, and ended within 0.03 Å of the higher symmetry of space group Pmmm.", "The magnetic order is undecided, since the lowest states are too close to rank with confidence. One of them has opposed spins and no net moment, and the values are for another.", "This is the lowest state found from 12 collinear starts. The list's distances and energies, per Pu, are from rougher runs with fewer k-points, on the structure relaxed from parallel spins. With the two compared states relaxed and with the full k-points, the best other state lies within 0.1 meV per Pu of it. In the rougher runs, an opposed order at +0.3 meV per Pu has a gap in r²SCAN+rVV10 that is 0.13 eV wider than parallel spins'. The list leaves out further states, from +0.3 up."]}}